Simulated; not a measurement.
{"formula": "Co4CuGa11", "space_group": "P2/m", "property": "magnetic moments under pressure", "method": {"name": "r²SCAN, from cells of slightly less and more volume with the shape and atoms relaxed, at 0 K", "program": "dft", "known_error": "In our tests of r²SCAN on three strongly magnetic metals, the net moment's fall with pressure was within 12% of the measured one in two of them, but three times too small in YFe₂, and in 29 crystals whose d ln m/d ln V was 1 or more, another meta-GGA found no magnetic order in half, and typically differed by a factor of two in the rest."}, "notes": ["The remaining notes are on the crystal's structure and ground state.", "r²SCAN puts the magnetic metals Cr, Fe and Co too low in energy beside many of their compounds, so one that has been made can seem unstable, most of all where that element is among its competing phases."], "caution": "The crystal's structure or ground state is in some doubt; see the notes after the results.", "structure": {"cell": {"a": 6.174, "b": 6.28, "c": 6.24, "beta": 90.72}, "sites": [["Co", "2m", 0.1623, 0, 0.6399], ["Co", "2n", 0.3472, 0.5, 0.1555], ["Cu", "1a", 0, 0, 0], ["Ga", "1b", 0, 0.5, 0], ["Ga", "1g", 0.5, 0, 0.5], ["Ga", "1h", 0.5, 0.5, 0.5], ["Ga", "4o", 0.146, 0.2304, 0.3271], ["Ga", "4o", 0.3381, 0.2525, 0.853]], "relaxed_in": "r²SCAN", "starting_structure": "a guess, made by putting other elements into another crystal's structure, and relaxing or resizing it with learned potentials"}, "values": {"log_moment_slope_with_log_volume": 5.05, "hydrostatic_bulk_modulus_GPa": 111}, "ground_state": {"method": "r²SCAN", "program": "dft", "energy_above_hull_meV_per_atom": 13, "magnetic_order": "ferromagnetic"}, "notes_on_the_results": {"notes": ["With 2% less and more volume (steps of 0.02 in ln V), and the shape and atoms relaxed, in the same magnetic order, the pressure changes by +2.32 and −2.13 GPa, which is a bulk modulus of 111 GPa. Each 1% of volume changes a by 0.25%, b by 0.51% and c by 0.24%, and the angles too.", "The integral of the spin density's size, which is 0.15 μB per atom, changes by −10.93% when squeezed and by +9.25% when stretched, so d ln m/d ln V is 5.05. The net moment changes by −0.165 and +0.132 μB per formula unit.", "The remaining notes are on the crystal's structure and ground state.", "DFT often gives a metal weak moments that the real one lacks, so this one's may not be real."]}, "run_times": {"this_property": ["r²SCAN relaxation in a fixed cell, 7 runs (16 atoms, 360 k-points, spin-polarised): from 34 s (2 steps) to 3.8 min (4 steps) on 16 vCPUs, summing to 13 min."]}}